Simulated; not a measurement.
{"formula": "Mg6PdGa2", "space_group": "P-62m", "property": "electric field gradients and quadrupole couplings", "method": {"name": "r²SCAN", "program": "our DFT code", "known_error": "In our tests on 74 crystals, 83 quadrupole couplings of various elements lay typically 10% from the measured ones, and within 25% four times in five, though small ones can be far off."}, "notes": ["The gradients are for atoms at rest. Vzz is the tensor's principal value of largest size. A coupling is the size of eQVzz/h, for the isotope's tabulated quadrupole moment Q (Stone, IAEA, INDC(NDS)-0833, 2021). A site's number counts its element's sites in the structure's order.", "The gradient at Pd is what is left of large parts that cancel. In our repeats of gradients over 0.3 × 10²¹ V/m² that passed our other checks, our DFT code's and VASP's sizes differed by over a quarter at 3 of 36 sites of Pd and 12 of 55 of Pt."], "caution": "Some of these results are doubtful; see the notes after them.", "values": {"sites": {"Mg1": {"Vzz_1e21_V_per_m2": -0.37, "asymmetry": 0.55, "isotope": "25Mg", "quadrupole_coupling_size_MHz": 1.76, "highest_NQR_line_MHz": 0.502}, "Mg2": {"Vzz_1e21_V_per_m2": -0.65, "asymmetry": 0.89, "isotope": "25Mg", "quadrupole_coupling_size_MHz": 3.12, "highest_NQR_line_MHz": 0.84}, "Pd": {"Vzz_1e21_V_per_m2": 0.38, "asymmetry": 0.0, "isotope": "105Pd", "quadrupole_coupling_size_MHz": 6.1, "highest_NQR_line_MHz": 1.83}, "Ga": {"Vzz_1e21_V_per_m2": 7.9, "asymmetry": 0.0, "Vzz_axis": "along c", "isotope": "69Ga", "quadrupole_coupling_size_MHz": 32.7, "highest_NQR_line_MHz": 16.3}}}, "structure": {"cell": {"a": 7.802, "c": 3.255}, "sites": [["Mg", "3f", 0.3777, 0, 0], ["Mg", "3g", 0.7292, 0, 0.5], ["Pd", "1a", 0, 0, 0], ["Ga", "2d", "1/3", "2/3", 0.5]], "relaxed_in": "r²SCAN", "starting_structure": "a calculated one from the Alexandria database"}, "ground_state": {"method": "r²SCAN", "program": "our DFT code", "energy_above_hull_meV_per_atom": 3, "magnetic_order": "none"}, "notes_on_the_results": {"notes": ["By Löwdin's projections, Ga's p orbital along the axis of Vzz holds 0.85 electrons, and the two across it 1.27 each on average. These counts move charge from anions to cations, so they compare only between sites with like neighbours, and to about 0.03 electron. In our tests such counts followed large changes of a gradient, but not always those of about 10%.", "At Mg1, Mg2 and Pd, a coarser mesh of k-points may change the gradient by up to a quarter, or by 0.04 × 10²¹ V/m² where it is small.", "Where the asymmetry is near 1, Vzz's sign and axis say little."]}, "run_times": {"this_property": ["Our DFT code, r²SCAN single point with electric field gradients (9 atoms, 3,025 k-points): 12 s on 16 vCPUs (AMD EPYC).", "Our DFT code, r²SCAN single point with electric field gradients (9 atoms, 1,280 k-points): 32 s on 4 vCPUs (AMD EPYC).", "Our DFT code, r²SCAN single point (9 atoms, 735 k-points): 27 s on 4 vCPUs (AMD EPYC).", "Together these used 7.1 vCPU-minutes."]}}